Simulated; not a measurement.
{"formula": "WCoP", "space_group": "Pnma", "property": "dilute substitutional solute", "of": {"solute": "Zn"}, "method": {"name": "r²SCAN supercell, relaxed in a fixed cell and corrected for its strain", "program": "dft", "known_error": "In pure non-magnetic metals, plain r²SCAN missed 22 measured heats of solution by 0.13 eV on average and up to 0.5, 32 changes of volume by 0.6 Å³ and up to 3.8, with transition metals' the worst, and 18 bindings with a vacancy by 0.07 eV and up to 0.2, and all three heats at saturation were 0.3 to 0.7 eV too high; no compound was checked."}, "notes": ["One atom of Zn took the place of one of W or P or Co in a supercell of 72 atoms that repeats every 9.6 Å, and the atoms were relaxed in the fixed cell. Each of three unlike sites was calculated.", "The values leave out spin–orbit coupling.", "The remaining notes are on the crystal's structure and ground state.", "r²SCAN puts the magnetic metals Cr, Fe and Co too low in energy beside many of their compounds, so one that has been made can seem unstable, most of all where that element is among its competing phases."], "values": {"replaces": "W", "heat_of_solution_from_its_element_eV": 0.72, "chemical_potential_of_the_replaced_atom_for_that_heat_from_its_element_eV": 0.0, "heat_of_solution_at_saturation_eV": 0.75, "change_of_volume_Å3_per_solute_atom": -0.2}, "structure": {"cell": {"a": 5.751, "b": 3.732, "c": 6.679}, "sites": [["W", "4c", 0.0333, 0.25, 0.1682], ["Co", "4c", 0.1396, 0.25, 0.569], ["P", "4c", 0.2681, 0.25, 0.8786]], "relaxed_in": "r²SCAN", "starting_structure": "a calculated one from the Materials Project"}, "ground_state": {"method": "r²SCAN", "program": "dft", "energy_above_hull_meV_per_atom": 7, "magnetic_order": "none"}, "notes_on_the_results": {"notes": ["Its heat of solution on W is 0.72 eV, counted from hcp Zn (space group P6_3/mmc). That is for the growth of the host that favours the solute most, with a chemical potential, counted from the element at 0 K, of 0.00 eV for W, in equilibrium with elemental W. The heat would be 1.37 eV on P and 2.27 eV on Co, in the growth that favours each. At saturation the heat on W is 0.75 eV, with chemical potentials, counted from the elements at 0 K, of −0.03 eV for Zn and 0.00 eV for W, in equilibrium with elemental W, solid Co₂P (structure by analogy), solid WCoP₂ from OQMD and solid Co₇Zn₅₃ from the Materials Project. That heat depends on how stable solid Co₂P and solid WCoP₂ really are, for which only a predicted structure was used. The higher the heat at saturation, the less dissolves.", "With the Zn on W, relaxing moves the nearest atoms: 5 P by 0.02 Å outwards; 6 Co by 0.02 Å inwards on average. The Zn ends 0.07 Å off the site, and as nearest neighbours has 5 P at 2.44 to 2.60 Å and 6 Co at 2.66 to 2.75 Å. By the cell's stress and the host's bulk modulus, each atom of Zn would hardly change the crystal's volume, by −0.2 Å³. This state has no moments, and no run started with one on the solute.", "On P the Zn would change the volume by +2.4 Å³, and has 4 Co at 2.29 to 2.38 Å and 5 W at 2.50 to 2.59 Å. On Co it would change the volume by +4.2 Å³, and has 4 P at 2.31 to 2.39 Å, 2 Co at 2.63 Å and 6 W at 2.72 to 2.77 Å.", "No site between the atoms was calculated. Each cell was relaxed again after the Zn had been pushed 0.3 Å off its place, so that no symmetry could hold it. That gained no more than 0.02 eV. A lower form may still have been missed. Zero-point motion and the entropy of vibrations are left out."]}, "run_times": {"this_property": ["Choice of a supercell: 2 s on 16 vCPUs (AMD EPYC).", "r²SCAN single point, 9 runs: from 49 s (12 atoms, 1,080 k-points) to 6.3 min (72 atoms, 180 k-points) on 16 vCPUs (AMD EPYC), summing to 29 min.", "r²SCAN relaxation in a fixed cell, 9 runs (72 atoms, 18 k-points): from 55 s (4 steps) to 95 s (6 steps) on 16 vCPUs (AMD EPYC), summing to 11 min.", "Together these used 11 vCPU-hours.", "Its runs, timed or not, include those on the perfect crystal, but not any shared ones behind its elements' energies and its competing phases."]}}